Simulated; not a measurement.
{"title": "NH₂* + H* → NH₃(g), at two neighbouring top atoms (Ga–NH₂ and Ga–H) on otherwise H-covered GaN(0001), strained by −1.5% in its plane", "sort": "recombinative desorption", "process": "epitaxy on GaN from the vapour, or its doping, pretreatment or contamination", "equation": "NH₂* + H* → NH₃(g)", "surface": "H-covered GaN(0001), strained by −1.5% in its plane: the face that ends in Ga. Three top atoms in four bear H, except at the reacting site. The site is two neighbouring top atoms (Ga and Ga), of which the first bears NH₂ and the second H. In the equation, * marks a group on the surface.", "series": [{"series": "recombinative desorption, as the strain changes (reaction: NH₂* + H* → NH₃(g); crystal: GaN; face: (0001); cover of the other sites: H; at two neighbouring top atoms (Ga–NH₂ and Ga–H), with one top atom in four uncovered)", "what_changes": "the strain", "here": "strained by −1.5% in its plane"}, {"series": "recombinative desorption, as the reaction changes (crystal: GaN; face: (0001); cover of the other sites: H; site: two neighbouring top atoms; strain: strained by −1.5% in its plane)", "what_changes": "the reaction", "here": "NH₂* + H* → NH₃(g), at two neighbouring top atoms (Ga–NH₂ and Ga–H), with one top atom in four uncovered"}], "method": {"slab": "The slab has 8 atomic layers, and was built, before its strain, at the bulk's r²SCAN+rVV10 lattice constants. Its lowest two layers are held, as is the underside's ending of H on three dangling bonds in four and BF₃ on the fourth. The top's reconstruction and cover were chosen, and weren't tested against others. For this record DFT relaxed all but the 45 held atoms of the slab's 128 (Ga₄₈B₃N₄₉H₁₉F₉), in a periodic cell of 10.84 by 10.84 Å at 120° (1.02 nm²) that is 25 Å high.", "dft": "Plane-wave PAW DFT in our DFT code, with a cutoff of 570 eV (around which the plane waves fade out), a 2×2 mesh of k-points shifted from Γ by 0.5 and 0.5 of a step, Gaussian smearing of 0.02 eV and a dipole correction. Each gas is one molecule in a box, at the same cutoff. Structures were converged on r²SCAN+rVV10's own forces, to 0.03 eV/Å unless a doubt says otherwise, by our optimiser, in which a learned potential only chooses the next point. Each energy is then a single point with a search for lower electronic states, magnetic ones included. The values in HSE06-D3(BJ), rev-vdW-DF2, RPBE and ωB97M-V are such single points on r²SCAN+rVV10's structures, and not those methods' own minima or saddles. RPBE has no dispersion term, so can put a state that dispersion binds, as it does a large adsorbed molecule, far too high.", "search": "Paths were searched with the potential PET-MAD (PET-MAD-S 1.6, learned from r²SCAN without spin), with D3(BJ) added. From 1 choice of reacting atoms it relaxed 103 poses with the bonds half made, tried to climb from 9 of them to saddles, and drove the bonds from 10 other starts, and found 16 paths, repeats included. 2 of the lowest paths were then tried in DFT. The record gives one that runs downhill from the gas if there is one, and otherwise the lowest, preferring those without side reactions. Each saddle has a negative curvature in DFT, and was followed down on both sides. A lower path, or another reaction altogether, may exist.", "zero_point_terms": "They are harmonic, from the vibrations of 12 atoms at and around the reacting bonds, with all the others held. Each is for r²SCAN+rVV10's own states, and needn't suit a method whose value is between others."}, "known_errors": ["This sort of step missed our check against measurements. Against 6 measured barriers to the desorption of H₂ from Si, Ge and diamond, and of HCl and HBr from Ge, with zero-point terms added and the lowest of our mechanisms for each, r²SCAN+rVV10 was off by 0.33 eV on average (15% of their mean size), and too high in 4. On the same structures the error was 0.34 eV (15%) in HSE06-D3(BJ), 0.43 eV (19%) in rev-vdW-DF2, 0.49 eV (21%) in RPBE. Of 8 differences over 0.3 eV between those cases, r²SCAN+rVV10 had the right sign in 8, and was off by 0.63 eV (39%) on average. Most of the references rest on desorption peaks with an assumed prefactor, and are uncertain by about 15%. The largest misses, on diamond, are each for one mechanism. ", "In 94 random steps of this kind, a second search with two to four times the tries found a path more than 0.1 eV lower, or one with no barrier, in 6, where barriers averaged 1.0 eV. Six slower ones hadn't ended, and neither search can find a mechanism that wasn't among its routes.", "On our structures, mostly of non-metals, VASP's single points repeated 133 of r²SCAN+rVV10's barriers to 0.008 eV on average (1% of their mean size), and 159 reaction energies to 0.012 eV (1%). A finer k-mesh moved such values by under 0.01 eV on average (under 1%), and by 0.17 eV at most.", "Energies are electronic ones, extrapolated to no smearing, with no zero-point, thermal or entropy terms and no spin–orbit coupling. They hold for this slab and coverage, and the slab's size wasn't varied for this case."], "doubts": ["Some of these results are doubtful; see the notes after them."], "reacting_bonds": {"site_and_mechanism": "the two groups join and leave", "bonds_to_form": ["N126–H125"], "bonds_to_break": ["Ga3–H125"], "bonds_free_to_break_or_stay": ["Ga6–N126"]}, "outcome": "One saddle was found on the path. The path's largest rise is from the surface before the step to the products apart.", "values": [{"quantity": "barrier", "definition": "The energy of the saddle less that of the surface before the step.", "eV": {"r²SCAN+rVV10": 1.7, "HSE06-D3(BJ)": 1.77, "rev-vdW-DF2": 1.51, "RPBE": 1.47, "ωB97M-V": 1.97}, "agreement": "The slab's 4 methods with dispersion span 0.46 eV, or 27% of r²SCAN+rVV10's value.", "zero_point_term_to_add_eV": {"r²SCAN+rVV10": -0.09}}, {"quantity": "reverse barrier", "definition": "The energy of the saddle less that of the path's end.", "eV": {"r²SCAN+rVV10": 0.42, "HSE06-D3(BJ)": 0.48, "rev-vdW-DF2": 0.45, "RPBE": 0.47, "ωB97M-V": 0.62}, "agreement": "The slab's 4 methods with dispersion span 0.20 eV, or 48% of r²SCAN+rVV10's value.", "zero_point_term_to_add_eV": {"r²SCAN+rVV10": -0.18}}, {"quantity": "largest rise", "definition": "Each method's own largest rise from one state to a later one, between the reactants and the products, among the states that it calculated. In r²SCAN+rVV10 it's from the surface before the step to the products apart.", "eV": {"r²SCAN+rVV10": 2.94, "HSE06-D3(BJ)": 3.03, "rev-vdW-DF2": 2.71, "RPBE": 2.11, "ωB97M-V": 3.19}, "agreement": "The slab's 4 methods with dispersion span 0.48 eV, or 16% of r²SCAN+rVV10's value.", "zero_point_term_to_add_eV": {"r²SCAN+rVV10": -0.04}}, {"quantity": "reaction energy", "definition": "The energy of the products apart less that of the surface before the step. It's negative where the step releases energy. The surface after is the lowest of 2 relaxed forms.", "eV": {"r²SCAN+rVV10": 2.94, "HSE06-D3(BJ)": 3.03, "rev-vdW-DF2": 2.71, "RPBE": 2.11, "ωB97M-V": 3.19}, "agreement": "The slab's 4 methods with dispersion agree on the sign, and span 0.48 eV, or 16% of r²SCAN+rVV10's value. RPBE, without dispersion, has the same sign as r²SCAN+rVV10.", "zero_point_term_to_add_eV": {"r²SCAN+rVV10": -0.04}}, {"quantity": "reaction energy before anything leaves", "definition": "The energy of the path's end less that of the surface before the step.", "eV": {"r²SCAN+rVV10": 1.28, "HSE06-D3(BJ)": 1.28, "rev-vdW-DF2": 1.06, "RPBE": 0.99, "ωB97M-V": 1.35}, "agreement": "The slab's 4 methods with dispersion agree on the sign, and span 0.29 eV, or 23% of r²SCAN+rVV10's value. RPBE, without dispersion, has the same sign as r²SCAN+rVV10.", "zero_point_term_to_add_eV": {"r²SCAN+rVV10": 0.08}}, {"quantity": "desorption energy of what leaves", "definition": "The energy of the products apart less that of the path's end. It includes the surface's relaxation afterwards, and no barrier to it was searched for.", "eV": {"r²SCAN+rVV10": 1.66, "HSE06-D3(BJ)": 1.74, "rev-vdW-DF2": 1.65, "RPBE": 1.11, "ωB97M-V": 1.84}, "agreement": "The slab's 4 methods with dispersion agree on the sign, and span 0.19 eV, or 11% of r²SCAN+rVV10's value. RPBE, without dispersion, has the same sign as r²SCAN+rVV10.", "zero_point_term_to_add_eV": {"r²SCAN+rVV10": -0.12}}], "rate_constants": {"about": "log₁₀ of rates in s⁻¹ over one saddle at one site, by harmonic transition-state theory. Each takes its method's energies, and r²SCAN+rVV10's quantum vibrations of the atoms that the zero-point terms cover, with those under 50 cm⁻¹ raised to that. The spread is that of the methods with dispersion. It isn't the whole error, since tunnelling, other paths, anharmonic motion and the other atoms' entropy are left out. None is given where a barrier is too low for the theory, or from a molecule that the method binds by under 3kT. They haven't been checked against measurements, and aren't rates of growth or etching.", "tables": [{"of": "From the surface before the step over the saddle. The products lie above this saddle, so the whole step can be far slower.", "rates": [{"celsius": 700, "log10_per_second": {"r²SCAN+rVV10": 5.3, "HSE06-D3(BJ)": 4.9, "rev-vdW-DF2": 6.2, "RPBE": 6.5, "ωB97M-V": 3.9}, "spread_in_decades": 2.3}, {"celsius": 900, "log10_per_second": {"r²SCAN+rVV10": 6.7, "HSE06-D3(BJ)": 6.4, "rev-vdW-DF2": 7.5, "RPBE": 7.7, "ωB97M-V": 5.6}, "spread_in_decades": 1.9}, {"celsius": 1100, "log10_per_second": {"r²SCAN+rVV10": 7.8, "HSE06-D3(BJ)": 7.5, "rev-vdW-DF2": 8.5, "RPBE": 8.6, "ωB97M-V": 6.8}, "spread_in_decades": 1.7}]}, {"of": "Backwards from the path's end over the saddle. The molecule can desorb instead, so this doesn't rank gases by how readily they react.", "rates": [{"celsius": 700, "log10_per_second": {"r²SCAN+rVV10": 11.1, "HSE06-D3(BJ)": 10.8, "rev-vdW-DF2": 10.9, "RPBE": 10.8, "ωB97M-V": 10.1}, "spread_in_decades": 1.0}, {"celsius": 900, "log10_per_second": {"r²SCAN+rVV10": 11.4, "HSE06-D3(BJ)": 11.1, "rev-vdW-DF2": 11.2, "RPBE": 11.1, "ωB97M-V": 10.5}, "spread_in_decades": 0.9}, {"celsius": 1100, "log10_per_second": {"r²SCAN+rVV10": 11.6, "HSE06-D3(BJ)": 11.3, "rev-vdW-DF2": 11.5, "RPBE": 11.4, "ωB97M-V": 10.9}, "spread_in_decades": 0.7}]}]}, "states": {"about": "All of these are r²SCAN+rVV10's, unless a key names another method. An atom's number is its place in the cell, and a bonded neighbour is any atom within about 1.3 times the sum of the covalent radii, which at a saddle can be a mere contact. Energies count from the surface before the step, with any arriving gas far away. An imaginary wavenumber is from DFT's curvature along a direction that the optimiser's model gave, so its size is a lower limit. Stiff vibrations are the harmonic ones above 1300 cm⁻¹, of the atoms around the reacting bonds alone. Atoms' moments are Hirshfeld's. A slab's gap and edges are those of the whole thin slab at its k-points, surface states and underside included, so they aren't the material's own. Those points omit Γ, so they can overstate even the slab's gap, and serve only to compare states. Where a molecule has no bound empty level, its LUMO is a state of its box. The dipole is the whole cell's, and is positive where its positive end is on top.", "in_order": [{"state": "the surface before the step", "is": "a minimum", "energy_eV": 0.0, "lengths_Å": {"N126–H125": 2.79, "Ga3–H125": 1.56, "Ga6–N126": 2.07}, "stiff_vibrations_per_cm": [1540, 1945, 3438, 3531], "bonded_neighbours_Å": {"Ga3": "H125 1.56, N15 1.94, N13 1.95, N17 1.96", "Ga6": "N16 1.91, N17 1.91, N20 1.96, N126 2.07", "H125": "Ga3 1.56", "N126": "H128 1.02, H127 1.02, Ga6 2.07, Ga1 2.09"}, "bader_charges_e": {"Ga3": 1.51, "Ga6": 1.67, "H125": -0.4, "N126": -1.3}, "gap_eV": {"r²SCAN+rVV10": 3.2, "HSE06-D3(BJ)": 4.11}, "band_edges_from_the_vacuum_eV": {"r²SCAN+rVV10": {"highest_filled": -6.42, "lowest_empty": -3.22}, "HSE06-D3(BJ)": {"highest_filled": -6.95, "lowest_empty": -2.84}}, "dipole_e_Å": 1.03}, {"state": "the path's start", "is": "a minimum", "energy_eV": 0.0, "lengths_Å": {"N126–H125": 2.79, "Ga3–H125": 1.55, "Ga6–N126": 2.07}}, {"state": "the saddle", "is": "a saddle", "energy_eV": 1.7, "lengths_Å": {"N126–H125": 1.41, "Ga3–H125": 1.83, "Ga6–N126": 1.94}, "angles_deg": {"Ga3–H125–N126": 139, "Ga6–N126–H125": 95}, "imaginary_wavenumber_per_cm": 1210, "stiff_vibrations_per_cm": [1550, 3467, 3564], "bonded_neighbours_Å": {"Ga3": "H125 1.83, N15 2.03, N13 2.05, N17 2.06", "Ga6": "N17 1.90, N16 1.93, N20 1.93, N126 1.94", "H125": "Ga3 1.83", "N126": "H128 1.01, H127 1.02, Ga6 1.94"}, "bader_charges_e": {"Ga3": 0.95, "Ga6": 1.7, "H125": 0.12, "N126": -1.21}, "gap_eV": {"r²SCAN+rVV10": 1.58, "HSE06-D3(BJ)": 2.22}, "dipole_e_Å": 1.01, "other_bonds_since_the_reactants": "Ga1–N126 parted"}, {"state": "the path's end", "is": "a minimum", "energy_eV": 1.28, "lengths_Å": {"N126–H125": 1.03, "Ga3–H125": 2.7, "Ga6–N126": 2.03}, "stiff_vibrations_per_cm": [1610, 1625, 3185, 3445, 3539], "bonded_neighbours_Å": {"Ga3": "N13 2.10, N15 2.10, N17 2.11", "Ga6": "N17 1.87, N16 1.91, N20 1.92, N126 2.03", "H125": "N126 1.03", "N126": "H128 1.02, H127 1.02, H125 1.03, Ga6 2.03"}, "bader_charges_e": {"Ga3": 0.65, "Ga6": 1.69, "H125": 0.43, "N126": -1.19}, "gap_eV": {"r²SCAN+rVV10": 1.27, "HSE06-D3(BJ)": 1.82}, "dipole_e_Å": 1.16, "other_bonds_since_the_reactants": "Ga1–N126 parted"}, {"state": "the surface after the step", "is": "a minimum", "bonded_neighbours_Å": {"Ga3": "N17 1.95, N13 1.97, N15 1.99", "Ga6": "N17 1.95, N16 1.97, N20 1.99"}, "bader_charges_e": {"Ga3": 1.13, "Ga6": 1.13}, "moments_muB": {"cell": 0.0, "Ga3": 0.51, "Ga6": -0.5}, "gap_eV": {"r²SCAN+rVV10": 1.44, "HSE06-D3(BJ)": 1.92}, "band_edges_from_the_vacuum_eV": {"r²SCAN+rVV10": {"highest_filled": -5.31, "lowest_empty": -3.87}, "HSE06-D3(BJ)": {"highest_filled": -5.48, "lowest_empty": -3.56}}, "dipole_e_Å": 0.75}, {"state": "the leaving gas", "is": "a molecule of NH₃", "lengths_Å": {"N126–H125": 1.01}, "stiff_vibrations_per_cm": [1669, 1670, 3474, 3592, 3593], "bonded_neighbours_Å": {"H125": "N126 1.01", "N126": "H127 1.01, H128 1.01, H125 1.01"}, "bader_charges_e": {"H125": 0.35, "N126": -1.05}, "homo_lumo_gap_eV": {"r²SCAN+rVV10": 6.23, "HSE06-D3(BJ)": 6.76}}]}, "structures": {"about": "Positions in Å of the reacting groups and the atoms that hold them, with the vacuum along +z. The slab is periodic in its plane, so two bonded atoms may be printed a cell apart. The minima and saddles are r²SCAN+rVV10's.", "the path's start": "Ga1 3.60 0.15 16.42; Ga3 0.85 1.56 16.54; Ga6 3.59 2.95 16.43; N13 1.79 0.02 15.82; N15 -0.93 1.53 15.77; N16 4.62 1.57 15.62; N17 1.79 3.11 15.81; N20 4.49 4.61 15.91; H125 0.70 1.60 18.09; N126 3.49 1.56 17.95; H127 4.35 1.56 18.49; H128 2.70 1.55 18.60", "the saddle": "Ga1 3.59 -0.01 16.09; Ga3 0.94 1.58 16.78; Ga6 3.56 3.12 16.46; N13 1.76 -0.01 15.80; N15 -0.86 1.53 15.84; N16 4.53 1.58 15.80; N17 1.79 3.15 15.76; N20 4.54 4.67 15.83; H125 2.06 2.07 18.14; N126 3.24 2.82 18.34; H127 3.96 2.33 18.86; H128 2.93 3.62 18.89", "the path's end": "Ga1 3.57 -0.01 16.12; Ga3 0.94 1.57 16.90; Ga6 3.57 3.13 16.38; N13 1.76 -0.02 15.79; N15 -0.87 1.53 15.83; N16 4.53 1.58 15.81; N17 1.79 3.15 15.79; N20 4.54 4.68 15.81; H125 2.75 2.54 18.65; N126 3.59 3.09 18.41; H127 4.42 2.62 18.77; H128 3.51 4.00 18.86"}, "notes_on_the_results": {"doubts": ["As relaxed, the surface differs from the surface as it was built and described: it has gained 1 Ga–N bond."]}, "run_times": ["relaxations with the learned potential PET-MAD and D3(BJ) (128 atoms): 117 s on 8 vCPUs (Intel Xeon).", "search for the step's paths with the learned potential PET-MAD and D3(BJ) (128 atoms): 2,708 s on 16 vCPUs (AMD EPYC).", "r²SCAN+rVV10 relaxation in our DFT code, with the learned potential PET-MAD choosing the steps, 5 runs (124 to 128 atoms): 61 to 1,231 s each on 16 vCPUs (AMD EPYC, Intel Xeon).", "r²SCAN+rVV10 single point in our DFT code, with a search for lower electronic states, 9 runs (124 to 128 atoms): 170 to 645 s each on 16 vCPUs (AMD EPYC, Intel Xeon, Intel Xeon 6975P-C).", "r²SCAN+rVV10 search for saddles and their ends in our DFT code, with the learned potential PET-MAD choosing the steps (128 atoms): 4,485 s on 16 vCPUs (Intel Xeon).", "r²SCAN+rVV10 relaxation of a molecule in our DFT code, with the learned potential PET-MAD choosing the steps (4 atoms): 32 s on 8 vCPUs (Intel Xeon).", "r²SCAN+rVV10 single point of a molecule in our DFT code, with a search for lower electronic states (4 atoms): 36 s on 8 vCPUs (Intel Xeon).", "rev-vdW-DF2 single point of a molecule in our DFT code, with a search for lower electronic states (4 atoms): 51 s on 8 vCPUs (Intel Xeon).", "RPBE single point of a molecule in our DFT code, with a search for lower electronic states (4 atoms): 16 s on 8 vCPUs (Intel Xeon).", "HSE06-D3(BJ) single point of a molecule in our DFT code, with a search for lower electronic states (4 atoms): 53 s on 8 vCPUs (Intel Xeon).", "ωB97M-V single point of a molecule in our DFT code, with a search for lower electronic states (4 atoms): 128 s on 8 vCPUs (Intel Xeon).", "rev-vdW-DF2 single point in our DFT code, with a search for lower electronic states (128 atoms): 99 s on 16 vCPUs (AMD EPYC).", "RPBE single point in our DFT code, with a search for lower electronic states (128 atoms): 72 s on 16 vCPUs (AMD EPYC).", "HSE06-D3(BJ) single point in our DFT code, with a search for lower electronic states (128 atoms): 27 s on one H100.", "ωB97M-V single point in our DFT code, with a search for lower electronic states (128 atoms): 66 s on one H100.", "rev-vdW-DF2 single points on 3 structures in our DFT code, with a search for lower electronic states (128 atoms): 399 s on 16 vCPUs (AMD EPYC).", "RPBE single points on 3 structures in our DFT code, with a search for lower electronic states (128 atoms): 327 s on 16 vCPUs (AMD EPYC).", "HSE06-D3(BJ) single points on 3 structures in our DFT code, with a search for lower electronic states (128 atoms): 90 s on one H100.", "ωB97M-V single points on 3 structures in our DFT code, with a search for lower electronic states (128 atoms): 227 s on one H100.", "r²SCAN+rVV10 force constants by finite differences in our DFT code, 4 runs (124 to 128 atoms): 1,063 to 2,379 s each on 16 vCPUs (AMD EPYC, Intel Xeon).", "r²SCAN+rVV10 force constants by finite differences in our DFT code (4 atoms): 155 s on 8 vCPUs (Intel Xeon)."]}